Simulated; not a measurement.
{"material": "amorphous B₀.₉Si₀.₁O₁.₅₅ on GaN", "family": "amorphous insulators on GaN and silicon carbide", "design": {"channel": "GaN", "host": "B", "guest": "Si", "share": 0.1, "nitrogen": 0}, "what": "one periodic stack of amorphous B₀.₉Si₀.₁O₁.₅₅ and GaN(0001), with two interfaces", "formula": "Ga120B48H18N120O91Si5", "method": "Quenched from the melt with the learned potential PET-MAD, and partly relaxed in r²SCAN with the channel's inner planes held. The barriers use this stack's line-up, HSE06 edges for the channel, and dielectric-dependent PBE0 edges for the vibrating glass. The channel is two mirrored halves, whose backs are capped with hydrogen and face each other across a gap.", "check_against_measurements": {"summary": "Barriers for holes were compared with 18 photoemission values from three groups, mostly of simple oxides on GaN. A change of insulator within one group's values was 0.63 eV off, against 1.03 eV for predicting no change, but among the metal oxides alone it was hardly better than predicting no change. Barriers for electrons failed the same check (1.6 eV off, no better than no change), and oxynitrides, the interface's own dipole and the other properties are unchecked.", "properties": {"barrier for holes": {"bar": "missed, with an error in a change of 0.63 eV, where 0.5 was allowed and predicting no change gives 1.03", "least_change_taken_as_resolved": "0.65 eV"}}, "failed": {"barrier for electrons": "an error in a change of 1.63 eV, against a bar of 0.50 and 1.60 for predicting no change"}}, "known_limit": "Against 12 measured cases on GaN and SiC, ten of this method's conduction edges were within about 0.8 eV, as often high as low. MgO's was about 3 eV too low, and that of an oxide of Al and Ti 1.5 eV too high. So a change in the barrier for electrons between insulators was no better than predicting none.", "caveats": ["By our own rule, a cell is partly crystallised if its cations' strongest Bragg peak is over half a perfect crystal's. Glassy ones have 0.15 to 0.4 of it, and some lie between.", "The hybrid's gaps of these glasses can miss those of real films by about 2 eV either way. Silica's is 9.9 eV against a measured 8.9 (Afanas'ev and Stesmans, 2000), and MgO's barriers on GaN are 2.3 eV for holes and 0.1 for electrons, against a measured 1.2 and 2.8 (Supardan and colleagues, 2019)."], "quench_ps": 13.8, "partly_crystallised": false, "strongest_bragg_peak_of_the_cations": 0.197, "barriers_ev": {"electrons": 4.576, "holes": 2.921}, "r2scan_gap_at_one_k_point_ev": 2.074, "largest_force_left_ev_angstrom": 0.121, "structure_from_learned_potential": {"lattice_angstrom": [[9.567, 5.524, 0.0], [-9.567, 5.524, 0.0], [0.0, 0.0, 47.747]], "sites_fractional": [["Ga", 0.9965, 0.4966, 0.5852], ["Ga", 0.1729, 0.8256, 0.5864], ["Ga", 0.0041, 0.9989, 0.5884], ["Ga", 0.1641, 0.3339, 0.5873], ["Ga", 0.3292, 0.6665, 0.5881], ["Ga", 0.3291, 0.1565, 0.5875], ["Ga", 0.4878, 0.4875, 0.5877], ["Ga", 0.6568, 0.8288, 0.5879], ["Ga", 0.4988, 0.0006, 0.5844], ["Ga", 0.6713, 0.328, 0.5875], ["Ga", 0.8305, 0.6614, 0.5892], ["Ga", 0.8216, 0.1578, 0.5878], ["N", 0.1646, 0.6591, 0.5718], ["N", 0.3305, 0.9972, 0.5716], ["N", 0.1673, 0.1672, 0.575], ["N", 0.3272, 0.4964, 0.5733], ["N", 0.496, 0.8318, 0.5732], ["N", 0.5003, 0.3245, 0.5753], ["N", 0.6596, 0.6607, 0.5767], ["N", 0.8322, 0.9934, 0.5764], ["N", 0.6658, 0.1626, 0.5718], ["N", 0.8312, 0.4989, 0.5734], ["N", 0.0018, 0.8307, 0.5763], ["N", 0.9918, 0.3215, 0.5749], ["Ga", 0.1674, 0.6662, 0.5322], ["Ga", 0.333, 0.9999, 0.5321], ["Ga", 0.1674, 0.1672, 0.5335], ["Ga", 0.3324, 0.5, 0.5331], ["Ga", 0.4988, 0.8326, 0.5329], ["Ga", 0.5004, 0.3316, 0.5338], ["Ga", 0.6656, 0.6656, 0.5342], ["Ga", 0.8332, 0.9994, 0.5339], ["Ga", 0.6668, 0.1666, 0.5322], ["Ga", 0.833, 0.5, 0.533], ["Ga", 0.0006, 0.8327, 0.5341], ["Ga", 0.999, 0.3315, 0.5334], ["N", 0.0, 0.5, 0.5198], ["N", 0.1667, 0.8333, 0.5198], ["N", 0.0, 0.0, 0.5198], ["N", 0.1667, 0.3333, 0.5198], ["N", 0.3333, 0.6667, 0.5198], ["N", 0.3333, 0.1667, 0.5198], ["N", 0.5, 0.5, 0.5198], ["N", 0.6667, 0.8333, 0.5198], ["N", 0.5, 0.0, 0.5198], ["N", 0.6667, 0.3333, 0.5198], ["N", 0.8333, 0.6667, 0.5198], ["N", 0.8333, 0.1667, 0.5198], ["Ga", 0.0, 0.5, 0.4788], ["Ga", 0.1667, 0.8333, 0.4788], ["Ga", 0.0, 0.0, 0.4788], ["Ga", 0.1667, 0.3333, 0.4788], ["Ga", 0.3333, 0.6667, 0.4788], ["Ga", 0.3333, 0.1667, 0.4788], ["Ga", 0.5, 0.5, 0.4788], ["Ga", 0.6667, 0.8333, 0.4788], ["Ga", 0.5, 0.0, 0.4788], ["Ga", 0.6667, 0.3333, 0.4788], ["Ga", 0.8333, 0.6667, 0.4788], ["Ga", 0.8333, 0.1667, 0.4788], ["N", 0.1667, 0.6667, 0.4654], ["N", 0.3333, 1.0, 0.4654], ["N", 0.1667, 0.1667, 0.4654], ["N", 0.3333, 0.5, 0.4654], ["N", 0.5, 0.8333, 0.4654], ["N", 0.5, 0.3333, 0.4654], ["N", 0.6667, 0.6667, 0.4654], ["N", 0.8333, 1.0, 0.4654], ["N", 0.6667, 0.1667, 0.4654], ["N", 0.8333, 0.5, 0.4654], ["N", 0.0, 0.8333, 0.4654], ["N", 1.0, 0.3333, 0.4654], ["Ga", 0.1667, 0.6667, 0.4244], ["Ga", 0.3333, 1.0, 0.4244], ["Ga", 0.1667, 0.1667, 0.4244], ["Ga", 0.3333, 0.5, 0.4244], ["Ga", 0.5, 0.8333, 0.4244], ["Ga", 0.5, 0.3333, 0.4244], ["Ga", 0.6667, 0.6667, 0.4244], ["Ga", 0.8333, 1.0, 0.4244], ["Ga", 0.6667, 0.1667, 0.4244], ["Ga", 0.8333, 0.5, 0.4244], ["Ga", 0.0, 0.8333, 0.4244], ["Ga", 1.0, 0.3333, 0.4244], ["N", 0.0, 0.5, 0.411], ["N", 0.1667, 0.8333, 0.411], ["N", 0.0, 0.0, 0.411], ["N", 0.1667, 0.3333, 0.411], ["N", 0.3333, 0.6667, 0.411], ["N", 0.3333, 0.1667, 0.411], ["N", 0.5, 0.5, 0.411], ["N", 0.6667, 0.8333, 0.411], ["N", 0.5, 0.0, 0.411], ["N", 0.6667, 0.3333, 0.411], ["N", 0.8333, 0.6667, 0.411], ["N", 0.8333, 0.1667, 0.411], ["Ga", 0.0, 0.5, 0.37], ["Ga", 0.1667, 0.8333, 0.37], ["Ga", 0.0, 0.0, 0.37], ["Ga", 0.1667, 0.3333, 0.37], ["Ga", 0.3333, 0.6667, 0.37], ["Ga", 0.3333, 0.1667, 0.37], ["Ga", 0.5, 0.5, 0.37], ["Ga", 0.6667, 0.8333, 0.37], ["Ga", 0.5, 0.0, 0.37], ["Ga", 0.6667, 0.3333, 0.37], ["Ga", 0.8333, 0.6667, 0.37], ["Ga", 0.8333, 0.1667, 0.37], ["N", 0.1667, 0.6667, 0.3566], ["N", 0.3333, 1.0, 0.3566], ["N", 0.1667, 0.1667, 0.3566], ["N", 0.3333, 0.5, 0.3566], ["N", 0.5, 0.8333, 0.3566], ["N", 0.5, 0.3333, 0.3566], ["N", 0.6667, 0.6667, 0.3566], ["N", 0.8333, 1.0, 0.3566], ["N", 0.6667, 0.1667, 0.3566], ["N", 0.8333, 0.5, 0.3566], ["N", 0.0, 0.8333, 0.3566], ["N", 1.0, 0.3333, 0.3566], ["H", 0.3333, 1.0, 0.3353], ["H", 0.1667, 0.1667, 0.3353], ["H", 0.3333, 0.5, 0.3353], ["H", 0.5, 0.8333, 0.3353], ["H", 0.6667, 0.6667, 0.3353], ["H", 0.6667, 0.1667, 0.3353], ["H", 0.8333, 0.5, 0.3353], ["H", 0.0, 0.8333, 0.3353], ["H", 1.0, 0.3333, 0.3353], ["Ga", 0.9882, 0.4911, 0.0003], ["Ga", 0.1649, 0.8305, 0.0026], ["Ga", 0.0087, 0.997, 0.9982], ["Ga", 0.1628, 0.3254, 0.0007], ["Ga", 0.332, 0.668, 0.0015], ["Ga", 0.344, 0.1692, 0.9996], ["Ga", 0.5055, 0.5027, 0.9987], ["Ga", 0.6602, 0.8299, 0.9993], ["Ga", 0.5028, 0.0021, 0.0007], ["Ga", 0.6668, 0.3332, 0.004], ["Ga", 0.8263, 0.6638, 0.9999], ["Ga", 0.8392, 0.1662, 0.9976], ["N", 0.1603, 0.6591, 0.0126], ["N", 0.3333, 0.9971, 0.0134], ["N", 0.1735, 0.1618, 0.0134], ["N", 0.3334, 0.499, 0.011], ["N", 0.496, 0.8325, 0.0152], ["N", 0.5014, 0.3365, 0.0147], ["N", 0.6644, 0.6693, 0.0141], ["N", 0.8362, 0.9961, 0.0107], ["N", 0.6714, 0.1654, 0.0134], ["N", 0.8304, 0.5014, 0.0149], ["N", 0.9966, 0.8265, 0.0138], ["N", 0.9993, 0.3324, 0.0142], ["Ga", 0.1655, 0.665, 0.0544], ["Ga", 0.334, 0.0004, 0.0544], ["Ga", 0.1676, 0.1652, 0.054], ["Ga", 0.3338, 0.4996, 0.0536], ["Ga", 0.5001, 0.8335, 0.055], ["Ga", 0.4996, 0.334, 0.0549], ["Ga", 0.6663, 0.6671, 0.0543], ["Ga", 0.8339, 0.9995, 0.0529], ["Ga", 0.6681, 0.1659, 0.0543], ["Ga", 0.8335, 0.5012, 0.0551], ["Ga", 0.9986, 0.8324, 0.0544], ["Ga", 0.9994, 0.3329, 0.0544], ["N", 0.0, 0.5, 0.0678], ["N", 0.1667, 0.8333, 0.0678], ["N", 0.0, 0.0, 0.0678], ["N", 0.1667, 0.3333, 0.0678], ["N", 0.3333, 0.6667, 0.0678], ["N", 0.3333, 0.1667, 0.0678], ["N", 0.5, 0.5, 0.0678], ["N", 0.6667, 0.8333, 0.0678], ["N", 0.5, 0.0, 0.0678], ["N", 0.6667, 0.3333, 0.0678], ["N", 0.8333, 0.6667, 0.0678], ["N", 0.8333, 0.1667, 0.0678], ["Ga", 0.0, 0.5, 0.1088], ["Ga", 0.1667, 0.8333, 0.1088], ["Ga", 0.0, 0.0, 0.1088], ["Ga", 0.1667, 0.3333, 0.1088], ["Ga", 0.3333, 0.6667, 0.1088], ["Ga", 0.3333, 0.1667, 0.1088], ["Ga", 0.5, 0.5, 0.1088], ["Ga", 0.6667, 0.8333, 0.1088], ["Ga", 0.5, 0.0, 0.1088], ["Ga", 0.6667, 0.3333, 0.1088], ["Ga", 0.8333, 0.6667, 0.1088], ["Ga", 0.8333, 0.1667, 0.1088], ["N", 0.1667, 0.6667, 0.1222], ["N", 0.3333, 1.0, 0.1222], ["N", 0.1667, 0.1667, 0.1222], ["N", 0.3333, 0.5, 0.1222], ["N", 0.5, 0.8333, 0.1222], ["N", 0.5, 0.3333, 0.1222], ["N", 0.6667, 0.6667, 0.1222], ["N", 0.8333, 1.0, 0.1222], ["N", 0.6667, 0.1667, 0.1222], ["N", 0.8333, 0.5, 0.1222], ["N", 0.0, 0.8333, 0.1222], ["N", 1.0, 0.3333, 0.1222], ["Ga", 0.1667, 0.6667, 0.1632], ["Ga", 0.3333, 1.0, 0.1632], ["Ga", 0.1667, 0.1667, 0.1632], ["Ga", 0.3333, 0.5, 0.1632], ["Ga", 0.5, 0.8333, 0.1632], ["Ga", 0.5, 0.3333, 0.1632], ["Ga", 0.6667, 0.6667, 0.1632], ["Ga", 0.8333, 1.0, 0.1632], ["Ga", 0.6667, 0.1667, 0.1632], ["Ga", 0.8333, 0.5, 0.1632], ["Ga", 0.0, 0.8333, 0.1632], ["Ga", 1.0, 0.3333, 0.1632], ["N", 0.0, 0.5, 0.1766], ["N", 0.1667, 0.8333, 0.1766], ["N", 0.0, 0.0, 0.1766], ["N", 0.1667, 0.3333, 0.1766], ["N", 0.3333, 0.6667, 0.1766], ["N", 0.3333, 0.1667, 0.1766], ["N", 0.5, 0.5, 0.1766], ["N", 0.6667, 0.8333, 0.1766], ["N", 0.5, 0.0, 0.1766], ["N", 0.6667, 0.3333, 0.1766], ["N", 0.8333, 0.6667, 0.1766], ["N", 0.8333, 0.1667, 0.1766], ["Ga", 0.0, 0.5, 0.2176], ["Ga", 0.1667, 0.8333, 0.2176], ["Ga", 0.0, 0.0, 0.2176], ["Ga", 0.1667, 0.3333, 0.2176], ["Ga", 0.3333, 0.6667, 0.2176], ["Ga", 0.3333, 0.1667, 0.2176], ["Ga", 0.5, 0.5, 0.2176], ["Ga", 0.6667, 0.8333, 0.2176], ["Ga", 0.5, 0.0, 0.2176], ["Ga", 0.6667, 0.3333, 0.2176], ["Ga", 0.8333, 0.6667, 0.2176], ["Ga", 0.8333, 0.1667, 0.2176], ["N", 0.1667, 0.6667, 0.231], ["N", 0.3333, 1.0, 0.231], ["N", 0.1667, 0.1667, 0.231], ["N", 0.3333, 0.5, 0.231], ["N", 0.5, 0.8333, 0.231], ["N", 0.5, 0.3333, 0.231], ["N", 0.6667, 0.6667, 0.231], ["N", 0.8333, 1.0, 0.231], ["N", 0.6667, 0.1667, 0.231], ["N", 0.8333, 0.5, 0.231], ["N", 0.0, 0.8333, 0.231], ["N", 1.0, 0.3333, 0.231], ["H", 0.3333, 1.0, 0.2523], ["H", 0.1667, 0.1667, 0.2523], ["H", 0.3333, 0.5, 0.2523], ["H", 0.5, 0.8333, 0.2523], ["H", 0.6667, 0.6667, 0.2523], ["H", 0.6667, 0.1667, 0.2523], ["H", 0.8333, 0.5, 0.2523], ["H", 0.0, 0.8333, 0.2523], ["H", 1.0, 0.3333, 0.2523], ["O", 0.5423, 0.4991, 0.9617], ["O", 0.8591, 0.0979, 0.7612], ["Si", 0.5235, 0.5756, 0.8258], ["O", 0.6085, 0.8509, 0.6267], ["O", 0.39, 0.6406, 0.6227], ["O", 0.7343, 0.3181, 0.6224], ["B", 0.8708, 0.9645, 0.8151], ["B", 0.1673, 0.0549, 0.7574], ["B", 0.7963, 0.3545, 0.7831], ["O", 0.8981, 0.2169, 0.8867], ["O", 0.2029, 0.4852, 0.8161], ["O", 0.4369, 0.57, 0.7079], ["O", 0.6233, 0.0765, 0.7101], ["B", 0.4929, 0.9997, 0.7768], ["Si", 0.1278, 0.7933, 0.8985], ["O", 0.8007, 0.3653, 0.9218], ["O", 0.265, 0.8139, 0.6187], ["B", 0.2478, 0.7791, 0.9461], ["O", 0.8749, 0.1893, 0.9599], ["B", 0.0937, 0.6617, 0.7301], ["O", 0.3733, 0.9579, 0.7922], ["O", 0.6816, 0.0417, 0.8741], ["B", 0.0831, 0.3236, 0.6518], ["O", 0.5015, 0.0492, 0.6218], ["O", 0.3378, 0.7435, 0.9604], ["B", 0.9507, 0.0521, 0.7668], ["O", 0.2207, 0.7808, 0.7322], ["O", 0.0489, 0.3126, 0.9245], ["B", 0.9985, 0.3306, 0.9004], ["O", 0.0392, 0.3246, 0.7571], ["B", 0.3294, 0.4417, 0.7625], ["O", 0.2784, 0.7169, 0.8022], ["O", 0.5102, 0.6976, 0.6657], ["O", 0.2412, 0.7756, 0.9182], ["O", 0.802, 0.2799, 0.76], ["O", 0.4443, 0.6393, 0.8056], ["B", 0.0444, 0.5147, 0.6475], ["O", 0.2638, 0.5131, 0.756], ["B", 0.1227, 0.4615, 0.7511], ["O", 0.0631, 0.4645, 0.8899], ["Si", 0.931, 0.6928, 0.6521], ["O", 0.5987, 0.6929, 0.8494], ["B", 0.4935, 0.845, 0.9602], ["O", 0.0062, 0.6005, 0.6596], ["B", 0.263, 0.0048, 0.6837], ["O", 0.6632, 0.9802, 0.6701], ["B", 0.6389, 0.3881, 0.714], ["O", 0.342, 0.4518, 0.6661], ["O", 0.7059, 0.4011, 0.7844], ["B", 0.5394, 0.2408, 0.9501], ["B", 0.3105, 0.6181, 0.8083], ["O", 0.265, 0.0488, 0.624], ["O", 0.3408, 0.9613, 0.6682], ["O", 0.6763, 0.3223, 0.964], ["O", 0.0444, 0.8367, 0.9207], ["O", 0.0606, 0.0589, 0.6282], ["B", 0.7974, 0.1653, 0.8669], ["O", 0.4214, 0.1777, 0.9646], ["Si", 0.2486, 0.3683, 0.82], ["B", 0.4315, 0.5744, 0.6794], ["B", 0.6191, 0.405, 0.8069], ["O", 0.0686, 0.425, 0.6642], ["B", 0.6474, 0.3891, 0.8614], ["O", 0.616, 0.4858, 0.8723], ["O", 0.676, 0.5381, 0.9207], ["O", 0.0461, 0.9576, 0.9625], ["B", 0.6697, 0.5683, 0.9491], ["O", 0.1831, 0.3491, 0.6295], ["Si", 0.3472, 0.9626, 0.6345], ["B", 0.5742, 0.1356, 0.7287], ["B", 0.2999, 0.8464, 0.8091], ["O", 0.5622, 0.4517, 0.7073], ["B", 0.0102, 0.5263, 0.8732], ["B", 0.2103, 0.9411, 0.8487], ["B", 0.7149, 0.9758, 0.644], ["O", 0.6534, 0.3675, 0.8339], ["O", 0.0677, 0.0902, 0.7513], ["O", 0.8931, 0.3779, 0.8037], ["B", 0.6247, 0.949, 0.8128], ["O", 0.6792, 0.2, 0.666], ["O", 0.8462, 0.67, 0.6815], ["B", 0.8691, 0.6021, 0.7034], ["O", 0.1437, 0.9225, 0.7534], ["B", 0.2146, 0.9022, 0.7323], ["B", 0.5536, 0.7083, 0.8753], ["B", 0.7097, 0.2066, 0.638], ["B", 0.4773, 0.4865, 0.7207], ["O", 0.4321, 0.44, 0.7477], ["B", 0.0104, 0.2521, 0.9502], ["O", 0.4212, 0.4085, 0.6223], ["O", 0.5349, 0.9239, 0.8348], ["O", 0.7564, 0.1136, 0.6269], ["O", 0.0689, 0.535, 0.7393], ["B", 0.0758, 0.8752, 0.9478], ["O", 0.5491, 0.2356, 0.9218], ["O", 0.6209, 0.5382, 0.8077], ["O", 0.204, 0.9226, 0.877], ["O", 0.2307, 0.8533, 0.8323], ["O", 0.1272, 0.217, 0.8289], ["O", 0.6766, 0.3099, 0.8797], ["B", 0.8975, 0.2357, 0.7592], ["O", 0.9915, 0.6781, 0.7177], ["O", 0.0291, 0.6548, 0.881], ["B", 0.962, 0.0682, 0.6451], ["O", 0.1649, 0.8218, 0.9614], ["O", 0.1971, 0.0502, 0.8381], ["B", 0.8812, 0.3576, 0.8318], ["O", 0.8345, 0.9584, 0.6433], ["O", 0.8211, 0.6362, 0.6266], ["O", 0.9959, 0.1886, 0.659], ["O", 0.9335, 0.9717, 0.7899], ["O", 0.1826, 0.0501, 0.6705], ["O", 0.3879, 0.4315, 0.8385], ["O", 0.7802, 0.467, 0.7113], ["O", 0.5988, 0.9808, 0.7868], ["O", 0.944, 0.4728, 0.8487], ["B", 0.1365, 0.9972, 0.643], ["O", 0.2699, 0.0027, 0.712], ["B", 0.3273, 0.4167, 0.6385], ["B", 0.5779, 0.9259, 0.8621], ["O", 0.9544, 0.9864, 0.8383], ["O", 0.06, 0.5056, 0.62], ["B", 0.8127, 0.3864, 0.95], ["O", 0.5253, 0.9789, 0.9627], ["O", 0.5701, 0.2545, 0.7227], ["O", 0.2967, 0.1502, 0.7667], ["O", 0.5741, 0.7876, 0.964], ["O", 0.2971, 0.3504, 0.7865], ["O", 0.4749, 0.2881, 0.7993], ["B", 0.6743, 0.3062, 0.9081], ["B", 0.094, 0.0815, 0.8357], ["O", 0.516, 0.8079, 0.8786], ["O", 0.9336, 0.4664, 0.9631], ["O", 0.7393, 0.9372, 0.8184], ["O", 0.0538, 0.8481, 0.6428], ["B", 0.3691, 0.2592, 0.7836], ["O", 0.553, 0.631, 0.8974], ["O", 0.1204, 0.2646, 0.9655], ["B", 0.4981, 0.728, 0.6388], ["B", 0.6549, 0.0869, 0.6823], ["B", 0.6141, 0.5485, 0.897], ["O", 0.5038, 0.0623, 0.752], ["O", 0.7956, 0.6495, 0.962], ["O", 0.814, 0.2206, 0.8406]]}, "structure_after_r2scan": {"lattice_angstrom": [[9.567, 5.524, 0.0], [-9.567, 5.524, 0.0], [0.0, 0.0, 47.747]], "sites_fractional": [["Ga", 0.9963, 0.4981, 0.5861], ["Ga", 0.1718, 0.8287, 0.5866], ["Ga", 0.0058, 0.0053, 0.5886], ["Ga", 0.1687, 0.3385, 0.5873], ["Ga", 0.3353, 0.6703, 0.5874], ["Ga", 0.33, 0.1594, 0.5873], ["Ga", 0.4932, 0.4931, 0.5873], ["Ga", 0.6602, 0.8348, 0.5882], ["Ga", 0.4995, 0.0036, 0.5853], ["Ga", 0.6698, 0.3326, 0.5868], ["Ga", 0.8327, 0.6657, 0.5887], ["Ga", 0.8237, 0.1642, 0.5882], ["N", 0.1656, 0.6604, 0.573], ["N", 0.3313, 0.9988, 0.5718], ["N", 0.1694, 0.1713, 0.5746], ["N", 0.3312, 0.5007, 0.5732], ["N", 0.4994, 0.8367, 0.5731], ["N", 0.499, 0.3277, 0.5747], ["N", 0.6627, 0.6667, 0.5763], ["N", 0.834, 0.9992, 0.5767], ["N", 0.6664, 0.1659, 0.5721], ["N", 0.8327, 0.5022, 0.5732], ["N", 0.0034, 0.8365, 0.576], ["N", 0.9957, 0.3257, 0.5749], ["Ga", 0.1671, 0.6659, 0.5328], ["Ga", 0.3333, 0.0001, 0.5323], ["Ga", 0.1677, 0.1678, 0.5334], ["Ga", 0.3329, 0.5003, 0.533], ["Ga", 0.4995, 0.8337, 0.5328], ["Ga", 0.4999, 0.332, 0.5336], ["Ga", 0.666, 0.6666, 0.5342], ["Ga", 0.8334, 0.0002, 0.5341], ["Ga", 0.6667, 0.1667, 0.5324], ["Ga", 0.8332, 0.5004, 0.533], ["Ga", 0.0007, 0.8337, 0.5341], ["Ga", 0.9994, 0.3319, 0.5336], ["N", 0.0, 0.5, 0.5198], ["N", 0.1667, 0.8333, 0.5198], ["N", 0.0, 0.0, 0.5198], ["N", 0.1667, 0.3333, 0.5198], ["N", 0.3333, 0.6667, 0.5198], ["N", 0.3333, 0.1667, 0.5198], ["N", 0.5, 0.5, 0.5198], ["N", 0.6667, 0.8333, 0.5198], ["N", 0.5, 0.0, 0.5198], ["N", 0.6667, 0.3333, 0.5198], ["N", 0.8333, 0.6667, 0.5198], ["N", 0.8333, 0.1667, 0.5198], ["Ga", 0.0, 0.5, 0.4788], ["Ga", 0.1667, 0.8333, 0.4788], ["Ga", 0.0, 0.0, 0.4788], ["Ga", 0.1667, 0.3333, 0.4788], ["Ga", 0.3333, 0.6667, 0.4788], ["Ga", 0.3333, 0.1667, 0.4788], ["Ga", 0.5, 0.5, 0.4788], ["Ga", 0.6667, 0.8333, 0.4788], ["Ga", 0.5, 0.0, 0.4788], ["Ga", 0.6667, 0.3333, 0.4788], ["Ga", 0.8333, 0.6667, 0.4788], ["Ga", 0.8333, 0.1667, 0.4788], ["N", 0.1667, 0.6667, 0.4654], ["N", 0.3333, 1.0, 0.4654], ["N", 0.1667, 0.1667, 0.4654], ["N", 0.3333, 0.5, 0.4654], ["N", 0.5, 0.8333, 0.4654], ["N", 0.5, 0.3333, 0.4654], ["N", 0.6667, 0.6667, 0.4654], ["N", 0.8333, 1.0, 0.4654], ["N", 0.6667, 0.1667, 0.4654], ["N", 0.8333, 0.5, 0.4654], ["N", 0.0, 0.8333, 0.4654], ["N", 1.0, 0.3333, 0.4654], ["Ga", 0.1667, 0.6667, 0.4244], ["Ga", 0.3333, 1.0, 0.4244], ["Ga", 0.1667, 0.1667, 0.4244], ["Ga", 0.3333, 0.5, 0.4244], ["Ga", 0.5, 0.8333, 0.4244], ["Ga", 0.5, 0.3333, 0.4244], ["Ga", 0.6667, 0.6667, 0.4244], ["Ga", 0.8333, 1.0, 0.4244], ["Ga", 0.6667, 0.1667, 0.4244], ["Ga", 0.8333, 0.5, 0.4244], ["Ga", 0.0, 0.8333, 0.4244], ["Ga", 1.0, 0.3333, 0.4244], ["N", 0.0, 0.5, 0.411], ["N", 0.1667, 0.8333, 0.411], ["N", 0.0, 0.0, 0.411], ["N", 0.1667, 0.3333, 0.411], ["N", 0.3333, 0.6667, 0.411], ["N", 0.3333, 0.1667, 0.411], ["N", 0.5, 0.5, 0.411], ["N", 0.6667, 0.8333, 0.411], ["N", 0.5, 0.0, 0.411], ["N", 0.6667, 0.3333, 0.411], ["N", 0.8333, 0.6667, 0.411], ["N", 0.8333, 0.1667, 0.411], ["Ga", 0.0, 0.5, 0.37], ["Ga", 0.1667, 0.8333, 0.37], ["Ga", 0.0, 0.0, 0.37], ["Ga", 0.1667, 0.3333, 0.37], ["Ga", 0.3333, 0.6667, 0.37], ["Ga", 0.3333, 0.1667, 0.37], ["Ga", 0.5, 0.5, 0.37], ["Ga", 0.6667, 0.8333, 0.37], ["Ga", 0.5, 0.0, 0.37], ["Ga", 0.6667, 0.3333, 0.37], ["Ga", 0.8333, 0.6667, 0.37], ["Ga", 0.8333, 0.1667, 0.37], ["N", 0.1667, 0.6667, 0.3566], ["N", 0.3333, 1.0, 0.3566], ["N", 0.1667, 0.1667, 0.3566], ["N", 0.3333, 0.5, 0.3566], ["N", 0.5, 0.8333, 0.3566], ["N", 0.5, 0.3333, 0.3566], ["N", 0.6667, 0.6667, 0.3566], ["N", 0.8333, 1.0, 0.3566], ["N", 0.6667, 0.1667, 0.3566], ["N", 0.8333, 0.5, 0.3566], ["N", 0.0, 0.8333, 0.3566], ["N", 1.0, 0.3333, 0.3566], ["H", 0.3333, 1.0, 0.3353], ["H", 0.1667, 0.1667, 0.3353], ["H", 0.3333, 0.5, 0.3353], ["H", 0.5, 0.8333, 0.3353], ["H", 0.6667, 0.6667, 0.3353], ["H", 0.6667, 0.1667, 0.3353], ["H", 0.8333, 0.5, 0.3353], ["H", 0.0, 0.8333, 0.3353], ["H", 1.0, 0.3333, 0.3353], ["Ga", 0.9881, 0.4927, 1.0], ["Ga", 0.1665, 0.8335, 0.0022], ["Ga", 0.0092, 0.9987, 0.999], ["Ga", 0.1646, 0.3338, 0.9997], ["Ga", 0.3333, 0.6708, 0.0012], ["Ga", 0.3434, 0.1715, 0.9992], ["Ga", 0.5065, 0.5051, 0.9993], ["Ga", 0.6625, 0.8321, 1.0], ["Ga", 0.5049, 0.0052, 0.0008], ["Ga", 0.6671, 0.3348, 0.0036], ["Ga", 0.8272, 0.6662, 0.0003], ["Ga", 0.842, 0.1695, 0.998], ["N", 0.161, 0.6617, 0.0123], ["N", 0.3348, 0.0004, 0.0134], ["N", 0.1734, 0.1691, 0.0124], ["N", 0.3358, 0.5033, 0.0116], ["N", 0.4975, 0.8351, 0.0153], ["N", 0.5018, 0.3376, 0.0147], ["N", 0.6658, 0.6715, 0.0147], ["N", 0.8378, 0.9983, 0.0111], ["N", 0.6734, 0.1684, 0.0134], ["N", 0.8306, 0.5031, 0.0149], ["N", 0.9986, 0.8288, 0.0139], ["N", 0.0005, 0.3357, 0.0145], ["Ga", 0.1654, 0.6651, 0.0542], ["Ga", 0.3342, 0.0008, 0.0544], ["Ga", 0.1679, 0.167, 0.0536], ["Ga", 0.334, 0.5002, 0.0536], ["Ga", 0.5001, 0.8337, 0.0551], ["Ga", 0.4997, 0.3341, 0.0549], ["Ga", 0.6664, 0.6673, 0.0546], ["Ga", 0.834, 0.9998, 0.0531], ["Ga", 0.6684, 0.1664, 0.0543], ["Ga", 0.8334, 0.5012, 0.055], ["Ga", 0.9988, 0.8324, 0.0545], ["Ga", 0.9997, 0.3334, 0.0544], ["N", 0.0, 0.5, 0.0678], ["N", 0.1667, 0.8333, 0.0678], ["N", 0.0, 0.0, 0.0678], ["N", 0.1667, 0.3333, 0.0678], ["N", 0.3333, 0.6667, 0.0678], ["N", 0.3333, 0.1667, 0.0678], ["N", 0.5, 0.5, 0.0678], ["N", 0.6667, 0.8333, 0.0678], ["N", 0.5, 0.0, 0.0678], ["N", 0.6667, 0.3333, 0.0678], ["N", 0.8333, 0.6667, 0.0678], ["N", 0.8333, 0.1667, 0.0678], ["Ga", 0.0, 0.5, 0.1088], ["Ga", 0.1667, 0.8333, 0.1088], ["Ga", 0.0, 0.0, 0.1088], ["Ga", 0.1667, 0.3333, 0.1088], ["Ga", 0.3333, 0.6667, 0.1088], ["Ga", 0.3333, 0.1667, 0.1088], ["Ga", 0.5, 0.5, 0.1088], ["Ga", 0.6667, 0.8333, 0.1088], ["Ga", 0.5, 0.0, 0.1088], ["Ga", 0.6667, 0.3333, 0.1088], ["Ga", 0.8333, 0.6667, 0.1088], ["Ga", 0.8333, 0.1667, 0.1088], ["N", 0.1667, 0.6667, 0.1222], ["N", 0.3333, 1.0, 0.1222], ["N", 0.1667, 0.1667, 0.1222], ["N", 0.3333, 0.5, 0.1222], ["N", 0.5, 0.8333, 0.1222], ["N", 0.5, 0.3333, 0.1222], ["N", 0.6667, 0.6667, 0.1222], ["N", 0.8333, 1.0, 0.1222], ["N", 0.6667, 0.1667, 0.1222], ["N", 0.8333, 0.5, 0.1222], ["N", 0.0, 0.8333, 0.1222], ["N", 1.0, 0.3333, 0.1222], ["Ga", 0.1667, 0.6667, 0.1632], ["Ga", 0.3333, 1.0, 0.1632], ["Ga", 0.1667, 0.1667, 0.1632], ["Ga", 0.3333, 0.5, 0.1632], ["Ga", 0.5, 0.8333, 0.1632], ["Ga", 0.5, 0.3333, 0.1632], ["Ga", 0.6667, 0.6667, 0.1632], ["Ga", 0.8333, 1.0, 0.1632], ["Ga", 0.6667, 0.1667, 0.1632], ["Ga", 0.8333, 0.5, 0.1632], ["Ga", 0.0, 0.8333, 0.1632], ["Ga", 1.0, 0.3333, 0.1632], ["N", 0.0, 0.5, 0.1766], ["N", 0.1667, 0.8333, 0.1766], ["N", 0.0, 0.0, 0.1766], ["N", 0.1667, 0.3333, 0.1766], ["N", 0.3333, 0.6667, 0.1766], ["N", 0.3333, 0.1667, 0.1766], ["N", 0.5, 0.5, 0.1766], ["N", 0.6667, 0.8333, 0.1766], ["N", 0.5, 0.0, 0.1766], ["N", 0.6667, 0.3333, 0.1766], ["N", 0.8333, 0.6667, 0.1766], ["N", 0.8333, 0.1667, 0.1766], ["Ga", 0.0, 0.5, 0.2176], ["Ga", 0.1667, 0.8333, 0.2176], ["Ga", 0.0, 0.0, 0.2176], ["Ga", 0.1667, 0.3333, 0.2176], ["Ga", 0.3333, 0.6667, 0.2176], ["Ga", 0.3333, 0.1667, 0.2176], ["Ga", 0.5, 0.5, 0.2176], ["Ga", 0.6667, 0.8333, 0.2176], ["Ga", 0.5, 0.0, 0.2176], ["Ga", 0.6667, 0.3333, 0.2176], ["Ga", 0.8333, 0.6667, 0.2176], ["Ga", 0.8333, 0.1667, 0.2176], ["N", 0.1667, 0.6667, 0.231], ["N", 0.3333, 1.0, 0.231], ["N", 0.1667, 0.1667, 0.231], ["N", 0.3333, 0.5, 0.231], ["N", 0.5, 0.8333, 0.231], ["N", 0.5, 0.3333, 0.231], ["N", 0.6667, 0.6667, 0.231], ["N", 0.8333, 1.0, 0.231], ["N", 0.6667, 0.1667, 0.231], ["N", 0.8333, 0.5, 0.231], ["N", 0.0, 0.8333, 0.231], ["N", 1.0, 0.3333, 0.231], ["H", 0.3333, 1.0, 0.2523], ["H", 0.1667, 0.1667, 0.2523], ["H", 0.3333, 0.5, 0.2523], ["H", 0.5, 0.8333, 0.2523], ["H", 0.6667, 0.6667, 0.2523], ["H", 0.6667, 0.1667, 0.2523], ["H", 0.8333, 0.5, 0.2523], ["H", 0.0, 0.8333, 0.2523], ["H", 1.0, 0.3333, 0.2523], ["O", 0.5458, 0.507, 0.9624], ["O", 0.874, 0.1727, 0.7589], ["Si", 0.5232, 0.638, 0.8288], ["O", 0.6203, 0.8672, 0.6269], ["O", 0.3965, 0.6602, 0.6229], ["O", 0.7052, 0.3226, 0.6231], ["B", 0.8927, 0.0275, 0.8141], ["B", 0.172, 0.115, 0.7576], ["B", 0.8039, 0.4337, 0.7857], ["O", 0.9717, 0.2991, 0.8737], ["O", 0.198, 0.535, 0.8205], ["O", 0.4379, 0.5957, 0.7084], ["O", 0.6218, 0.0961, 0.7103], ["B", 0.5105, 0.0402, 0.7774], ["Si", 0.1904, 0.8582, 0.8982], ["O", 0.7954, 0.3887, 0.921], ["O", 0.2455, 0.8152, 0.6206], ["B", 0.2715, 0.8028, 0.9465], ["O", 0.8869, 0.1929, 0.9611], ["B", 0.1085, 0.7134, 0.731], ["O", 0.3813, 0.9602, 0.7885], ["O", 0.7354, 0.127, 0.8752], ["B", 0.1034, 0.3596, 0.6508], ["O", 0.4923, 0.0374, 0.623], ["O", 0.3469, 0.7504, 0.9609], ["B", 0.9618, 0.1223, 0.7648], ["O", 0.2285, 0.835, 0.736], ["O", 0.0218, 0.3071, 0.9213], ["B", 0.0196, 0.3729, 0.8982], ["O", 0.0517, 0.3972, 0.7678], ["B", 0.3423, 0.502, 0.7655], ["O", 0.2637, 0.7719, 0.8206], ["O", 0.5139, 0.7193, 0.6662], ["O", 0.2884, 0.8233, 0.9189], ["O", 0.8124, 0.3481, 0.7653], ["O", 0.4367, 0.7032, 0.8113], ["B", 0.0466, 0.5306, 0.6481], ["O", 0.2793, 0.5749, 0.7587], ["B", 0.1369, 0.5234, 0.7562], ["O", 0.0712, 0.5159, 0.897], ["Si", 0.9377, 0.7131, 0.6513], ["O", 0.6087, 0.7581, 0.8514], ["B", 0.5038, 0.8526, 0.9602], ["O", 0.0256, 0.6326, 0.658], ["B", 0.2664, 0.0328, 0.6838], ["O", 0.6652, 0.9983, 0.6705], ["B", 0.6559, 0.4294, 0.7172], ["O", 0.3585, 0.471, 0.6666], ["O", 0.7024, 0.4663, 0.7848], ["B", 0.5361, 0.2536, 0.9495], ["B", 0.3027, 0.6748, 0.8169], ["O", 0.2677, 0.0628, 0.6239], ["O", 0.3326, 0.974, 0.669], ["O", 0.6728, 0.3265, 0.9637], ["O", 0.111, 0.911, 0.9195], ["O", 0.0685, 0.087, 0.6274], ["B", 0.8424, 0.2394, 0.8619], ["O", 0.4184, 0.1818, 0.964], ["Si", 0.2518, 0.4237, 0.823], ["B", 0.4375, 0.5957, 0.68], ["B", 0.6186, 0.4672, 0.8081], ["O", 0.1061, 0.4691, 0.6645], ["B", 0.6489, 0.4472, 0.8618], ["O", 0.6179, 0.5444, 0.8725], ["O", 0.675, 0.5726, 0.9207], ["O", 0.0722, 0.9819, 0.9641], ["B", 0.6718, 0.5863, 0.9497], ["O", 0.2026, 0.3781, 0.6289], ["Si", 0.3376, 0.9652, 0.6353], ["B", 0.5843, 0.1681, 0.7285], ["B", 0.3108, 0.9078, 0.8127], ["O", 0.5788, 0.4945, 0.7128], ["B", 0.0351, 0.5832, 0.8773], ["B", 0.2503, 0.0248, 0.8527], ["B", 0.7215, 0.9979, 0.6446], ["O", 0.6625, 0.4346, 0.8344], ["O", 0.0793, 0.1573, 0.7495], ["O", 0.9045, 0.4841, 0.8064], ["B", 0.6535, 0.0246, 0.8162], ["O", 0.6831, 0.2185, 0.6666], ["O", 0.8501, 0.6874, 0.6802], ["B", 0.8834, 0.6385, 0.7038], ["O", 0.1486, 0.9839, 0.7524], ["B", 0.2233, 0.9563, 0.7335], ["B", 0.5835, 0.7832, 0.8782], ["B", 0.7069, 0.223, 0.6385], ["B", 0.4883, 0.5279, 0.724], ["O", 0.4446, 0.4954, 0.7515], ["B", 0.0162, 0.2777, 0.9492], ["O", 0.4418, 0.433, 0.6232], ["O", 0.5686, 0.0032, 0.8389], ["O", 0.7561, 0.1321, 0.6271], ["O", 0.0824, 0.5877, 0.741], ["B", 0.1143, 0.9151, 0.9476], ["O", 0.5444, 0.2629, 0.9212], ["O", 0.612, 0.5971, 0.8089], ["O", 0.2857, 0.9788, 0.8764], ["O", 0.2666, 0.9869, 0.8267], ["O", 0.1414, 0.2665, 0.8302], ["O", 0.6716, 0.3626, 0.8796], ["B", 0.9099, 0.3081, 0.7638], ["O", 0.0124, 0.7251, 0.7149], ["O", 0.0795, 0.7221, 0.8818], ["B", 0.9726, 0.1016, 0.6446], ["O", 0.1809, 0.8377, 0.9611], ["O", 0.2028, 0.1178, 0.8555], ["B", 0.8959, 0.4356, 0.8327], ["O", 0.846, 0.9896, 0.6445], ["O", 0.8283, 0.649, 0.626], ["O", 0.0068, 0.2255, 0.6571], ["O", 0.9404, 0.0376, 0.7874], ["O", 0.185, 0.0751, 0.67], ["O", 0.3899, 0.4935, 0.8419], ["O", 0.7979, 0.511, 0.7153], ["O", 0.6271, 0.0527, 0.7902], ["O", 0.9589, 0.529, 0.8539], ["B", 0.1387, 0.0197, 0.6427], ["O", 0.2841, 0.049, 0.7118], ["B", 0.3457, 0.4399, 0.6388], ["B", 0.6223, 0.0093, 0.8655], ["O", 0.9792, 0.0287, 0.8351], ["O", 0.0087, 0.4705, 0.6226], ["B", 0.8081, 0.3964, 0.9493], ["O", 0.5301, 0.9848, 0.9629], ["O", 0.5908, 0.2912, 0.7217], ["O", 0.2947, 0.2019, 0.7708], ["O", 0.5865, 0.7983, 0.964], ["O", 0.3039, 0.4107, 0.7894], ["O", 0.4749, 0.343, 0.8025], ["B", 0.6691, 0.3408, 0.9073], ["B", 0.1092, 0.136, 0.8404], ["O", 0.5675, 0.8959, 0.8833], ["O", 0.9289, 0.466, 0.963], ["O", 0.7703, 0.015, 0.8219], ["O", 0.0493, 0.8725, 0.6423], ["B", 0.3692, 0.3145, 0.7868], ["O", 0.5808, 0.7015, 0.8999], ["O", 0.1419, 0.3321, 0.9626], ["B", 0.5053, 0.7476, 0.639], ["B", 0.6569, 0.105, 0.6829], ["B", 0.6229, 0.6034, 0.8979], ["O", 0.5201, 0.1052, 0.7528], ["O", 0.7988, 0.6615, 0.9626], ["O", 0.8259, 0.2922, 0.8372]]}, "definitions": "The barrier for holes is the channel's valence edge less the insulator's, and that for electrons is the insulator's conduction edge less the channel's. By our own rule, the glass's valence edge passes over one filled level for every 20 anions, which in oxides usually puts it 0.2 to 0.7 eV under the highest, and with nitrogen can put it further. Its conduction edge passes over up to as many empty levels that are spread over fewer than ten atoms.", "run_times": ["r²SCAN and HSE06 on the channel's crystal (4 atoms): 11 s on 16 vCPUs (Intel Xeon).", "melt, quench and vibrations of the glass with PET-MAD, 6 runs (130 atoms): 2,673 to 3,858 s each on 4 vCPUs (AMD EPYC).", "r²SCAN relaxation of the glass in the DFT code, 6 runs (130 atoms): 301 to 851 s each on 16 vCPUs (AMD EPYC).", "levels of the glass in the DFT code, once with HSE06 and twice with dielectric-dependent PBE0, 6 runs (130 atoms): 257 to 444 s each on 16 vCPUs (AMD EPYC).", "melt and quench of the insulator on the channel with PET-MAD, 10 runs (312 atoms): 668 to 2,491 s each on 16 vCPUs (AMD EPYC, Intel Xeon).", "r²SCAN relaxation of the stack in the DFT code, 10 runs (402 atoms): 448 to 689 s each on 16 vCPUs (AMD EPYC, Intel Xeon)."]}